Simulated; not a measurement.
{"formula": "Ag7Zn3Ga2", "space_group": "Fmmm", "property": "relaxed structure and formation energy", "method": {"name": "r²SCAN", "program": "dft", "known_error": "On alloys and other crystals with few anions or none in our tests, it missed measured formation enthalpies by 0.05 eV per atom and volumes by 1.5% on average. Its competing phases and elements may have used any of our builds. Put on one zero, their energies agreed within 0.13 meV per atom in nine of ten, but about one magnetic run in fifty ended in another state."}, "notes": ["The hull is built from a list of measured and predicted phases of these elements, in the same method. Most of those were relaxed by a learned potential and then loosely by DFT, which in a few left the potential's cell as it was.", "In our tests the cohesive energies of 22 transition metals missed by 0.4 eV per atom on average, and a compound carries its elements' errors in proportion.", "The states at the Fermi level are averaged over about 0.1 eV.", "A label such as Ag1 counts that element's sites, in the structure's order.", "The formation energy is relative to fcc Ag, hcp Zn and α-Ga.", "Our list of phases has no other structure of this formula, so none was compared."], "values": {"formation_energy_eV_per_atom": 0.012, "energy_above_hull_meV_per_atom": 50, "cohesive_energy_eV_per_atom": 2.5, "band_gap_eV": 0.0, "states_at_fermi_level_per_eV_per_atom": 0.28, "unenhanced_sommerfeld_coefficient_mJ_per_K2_per_mol_of_atoms": 0.66, "density_g_per_cm3": 9.28, "volume_Å3_per_atom": 16.26, "magnetic_order": "none", "dimensions_of_bonding": 3, "is_polar": false, "nearest_neighbours_Å": {"Ag–Ga": 2.82, "Ag–Zn": 2.82, "Ag–Ag": 2.84}, "neighbours": {"Ag1": "8 Ag at 2.84 Å and 4 Zn (2 at 2.85 and 2 at 2.86 Å) [cuboctahedron]", "Ag2": "4 Ga at 2.84 Å, 4 Zn at 2.84 Å and 4 Ag (2 at 2.85 and 2 at 2.86 Å) [cuboctahedron]", "Ag3": "4 Zn (2 at 2.82 and 2 at 2.84 Å), 2 Ga at 2.82 Å and 6 Ag at 2.84 to 2.90 Å [cuboctahedron]", "Zn1": "10 Ag (8 at 2.84 and 2 at 2.86 Å) and 2 Ga at 2.86 Å [cuboctahedron]", "Zn2": "9 Ag (4 at 2.82, 4 at 2.84 and 1 at 2.85 Å) and 3 Ga (2 at 2.86 and 1 at 2.89 Å) [cuboctahedron]", "Ga": "8 Ag (4 at 2.82 and 4 at 2.84 Å) and 4 Zn (3 at 2.86 and 1 at 2.89 Å) [cuboctahedron]"}, "lowest_mixture_of_other_formulas": [{"formula": "Ag4ZnGa", "space_group": "Pnma", "share_of_atoms": 0.705, "formation_energy_eV_per_atom": -0.036, "structure_is_from": "Alexandria"}, {"formula": "Ag6Zn7", "space_group": "R-3m", "share_of_atoms": 0.246, "formation_energy_eV_per_atom": -0.052, "structure_is_from": "Alexandria"}, {"formula": "Ga", "share_of_atoms": 0.049}], "energy_above_that_mixture_meV_per_atom": 50}, "structure": {"cell": {"a": 5.723, "b": 7.935, "c": 17.184}, "sites": [["Ag", "4a", 0, 0, 0], ["Ag", "8f", 0.25, 0.25, 0.25], ["Ag", "16j", 0.25, 0.25, 0.0844], ["Zn", "4b", 0, 0, 0.5], ["Zn", "8i", 0, 0, 0.1657], ["Ga", "8i", 0, 0, 0.3337]], "relaxed_in": "r²SCAN", "before_relaxation": {"source": "a calculated one from the Alexandria database", "space_group": "C2/m", "cell": {"a": 5.762, "b": 8.19, "c": 8.889, "beta": 104.14}, "sites": [["Ag", "2a", 0, 0, 0], ["Ag", "4h", 0, 0.2502, 0.5], ["Ag", "8j", 0.1698, 0.2546, 0.832], ["Zn", "2b", 0, 0.5, 0], ["Zn", "4i", 0.1623, 0, 0.332], ["Ga", "4i", 0.329, 0, 0.6633]]}}, "notes_on_the_results": {"notes": ["DFT reaches this structure both by itself and after a learned potential has taken the relaxation's first steps. No distortion of lower symmetry was looked for, except any that an order of spins or orbitals brings, so the crystal may be unstable against one.", "The crystal's relaxation began in space group C2/m with 12 atoms in the primitive cell, and ended within 0.03 Å of the higher symmetry of space group Fmmm.", "No lower state came from starting with parallel spins."]}, "run_times": {"relaxation_and_ground_state": ["The learned potential PET-MAD, first guess at the structure, which DFT may not use (12 atoms): 10 s on 4 vCPUs (AMD EPYC).", "r²SCAN single point, 3 runs (12 atoms): from 11 s (45 k-points, spin-polarised) to 18 s (180 k-points, light settings) on 4 vCPUs, summing to 40 s.", "r²SCAN single point, 2 runs (12 atoms, 180 k-points, spin-polarised, light settings): 11 to 14 s each on 16 vCPUs (Intel Xeon).", "r²SCAN relaxation, 3 runs (12 atoms): from 14 s (75 k-points, 5 steps) to 38 s (432 k-points, 6 steps) on 16 vCPUs (Intel Xeon), summing to 82 s.", "r²SCAN single point with band energies (12 atoms, 294 k-points, bands at 304 k-points): 26 s on 16 vCPUs (Intel Xeon).", "Together these used 39 vCPU-minutes."]}}